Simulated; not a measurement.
{"formula": "K5PdO2I", "space_group": "P4/mmm", "property": "Bader charges", "method": {"name": "r²SCAN+rVV10, with Bader's analysis of the density", "program": "our DFT code", "known_error": "In our tests on over 100 crystals, our DFT code's and VASP's mean charges of an element differed by 0.01 e in the median, and by about 0.3 e at most, in perchlorates, where our DFT code's match a calculation with all the electrons."}, "notes": ["A Bader charge is not an oxidation state: in a salt it's usually smaller, and in an alloy it also counts how the atoms share the space.", "Our own script averages the atoms' charges, and gives any maximum of the density on a bond between two like atoms of a non-metal or metalloid to those atoms.", "The values leave out spin–orbit coupling."], "caution": "The crystal's structure or ground state is in some doubt; see the notes after the results.", "values": {"mean_charges_e": {"K": 0.77, "Pd": -0.37, "O": -1.33, "I": -0.83}, "mean_basin_volumes_Å3": {"K": 22.9, "Pd": 39.7, "O": 17.7, "I": 58.9}}, "structure": {"cell": {"a": 5.258, "c": 9.185}, "sites": [["K", "1a", 0, 0, 0], ["K", "4i", 0, 0.5, 0.2921], ["Pd", "1b", 0, 0, 0.5], ["O", "2g", 0, 0, 0.2752], ["I", "1c", 0.5, 0.5, 0]], "relaxed_in": "r²SCAN+rVV10", "starting_structure": "a calculated one from the Alexandria database"}, "ground_state": {"method": "r²SCAN+rVV10", "program": "our DFT code", "energy_above_hull_meV_per_atom": 47, "magnetic_order": "none"}, "notes_on_the_results": {"notes": ["The basins leave out 2% of the cell, where the density is under 0.001 electrons per bohr³.", "The remaining notes are on the crystal's structure and ground state.", "In our tests on compounds of Rh, Ir, Pd, Pt or Au with oxygen or a halogen, so narrow a gap in r²SCAN+rVV10 was typically 45 to 65% narrower than HSE06's, which may itself be too wide."]}, "run_times": {"this_property": ["Our DFT code, r²SCAN+rVV10 single point with Bader charges (9 atoms, 150 k-points): 29 s on 4 vCPUs (Intel Xeon)."]}}